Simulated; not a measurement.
{"formula": "Rb2NpI2Cl4", "space_group": "I4/mmm", "property": "relaxed structure and formation energy", "method": {"name": "r²SCAN+U (U = 1 eV on Np)", "program": "dft", "known_error": "On 18 oxides and halides of Np and Pu in our tests, each left out of the fit of its elements' energies, it missed measured formation enthalpies by 0.04 eV per atom on average, but, partly against estimated enthalpies, it put some halides 0.05 to 0.27 too low."}, "notes": ["A learned potential took the relaxation's first steps, and DFT finished it. No distortion of lower symmetry was looked for, except any that an order of spins or orbitals brings, so the crystal may be unstable against one.", "The values with spin–orbit coupling rest on a further run, with no atom moved and the spins started along c. All the others leave it out.", "The hull is built from a list of measured and predicted phases of these elements, in the same method. Most of those were relaxed by a learned potential and then loosely by DFT, which in a few left the potential's cell as it was.", "The energies of the metals with a U, and of O₂, F₂ and Cl₂, each have a shift that is fitted to measured formation enthalpies.", "In our tests on halides, partly against estimated enthalpies, the method favoured trivalent Np too much, by up to 0.25 eV per atom, which bears on the energy above the hull.", "The formation energy is relative to bcc Rb, Np's fitted energy, solid I₂ and Cl₂'s fitted energy.", "Our list of phases has no other structure of this formula, so none was compared.", "The moments on neptunium are the spins alone, without the orbital moment, which opposes the spin and is usually as large or larger. The real moments on neptunium, and their order, may be quite different, or they may vanish.", "Neptunium has no stable isotope, so this crystal is radioactive.", "Its gap is called direct or indirect in the zone of the magnetic cell, which is twice as large as the crystal's primitive cell and folds its bands.", "The formation energy isn't corrected for spin–orbit coupling.", "In our tests on NpO₂ and PuO₂, the gap in r²SCAN+U was 0.9 to 1.4 eV too narrow (against the measured gaps in McCleskey et al., J. Appl. Phys. 113, 013515, 2013).", "With spin–orbit coupling a gap in r²SCAN+U is usually too narrow, so it needn't be nearer the real one than the gap without.", "r²SCAN+U can choose the wrong magnetic order, or give one to a crystal that really has none."], "caution": "Some of these results are doubtful; see the notes after them.", "structure": {"cell": {"a": 7.704, "c": 11.359}, "sites": [["Rb", "4d", 0, 0.5, 0.25], ["Np", "2a", 0, 0, 0], ["I", "4e", 0, 0, 0.2662], ["Cl", "8h", 0.238, 0.238, 0]], "relaxed_in": "r²SCAN+U (U = 1 eV on Np)", "before_relaxation": {"source": "a calculated one from the Alexandria database", "space_group": "I4/mmm", "cell": {"a": 7.833, "c": 11.545}, "sites": [["Rb", "4d", 0, 0.5, 0.25], ["Np", "2a", 0, 0, 0], ["I", "4e", 0, 0, 0.2631], ["Cl", "8h", 0.234, 0.234, 0]]}}, "values": {"formation_energy_eV_per_atom": -1.954, "energy_above_hull_meV_per_atom": 51, "band_gap_eV": 2.2, "gap_is_direct": false, "least_direct_gap_eV": 2.22, "density_g_per_cm3": 3.96, "volume_Å3_per_atom": 37.46, "magnetic_order": "antiferromagnetic", "kind_of_order_is_decided_in_this_method": true, "net_moment_μB_per_formula_unit": 0.0, "band_gap_with_spin_orbit_eV": 1.99, "dimensions_of_bonding": 3, "is_polar": false, "nearest_neighbours_Å": {"Np–Cl": 2.59, "Np–I": 3.02, "Rb–I": 3.86}, "neighbours": {"Rb": "4 I at 3.86 Å and 8 Cl at 3.94 Å [RbI₄Cl₈ cuboctahedron]", "Np": "4 Cl at 2.59 Å and 2 I at 3.02 Å [NpCl₄I₂ octahedron]", "I": "1 Np at 3.02 Å and 4 Rb at 3.86 Å", "Cl": "1 Np at 2.59 Å and 4 Rb at 3.94 Å"}, "lowest_mixture_of_other_formulas": [{"formula": "Rb2NpCl5", "space_group": "Pnma", "share_of_atoms": 0.444, "formation_energy_eV_per_atom": -2.394, "structure_is_by_analogy": true}, {"formula": "NpCl3", "space_group": "P6_3/m", "share_of_atoms": 0.222, "formation_energy_eV_per_atom": -2.461, "structure_is_from": "the Materials Project"}, {"formula": "RbI3", "space_group": "Pnma", "share_of_atoms": 0.222, "formation_energy_eV_per_atom": -0.909, "structure_is_from": "the Materials Project"}, {"formula": "RbI", "space_group": "Fm-3m", "share_of_atoms": 0.111, "formation_energy_eV_per_atom": -1.728, "structure_is_from": "the Materials Project"}], "energy_above_that_mixture_meV_per_atom": 51}, "notes_on_the_results": {"notes": ["The spins lie 7.7 Å or more apart and hardly couple, so they would be paramagnetic at all but the lowest temperatures.", "Occupations of the f shells' natural orbitals, out of 1 for each spin, with U = 1 eV on Np: Np, majority 1.00 × 3, 0.16 × 3, 0.00 and minority 0.10 × 2, 0.09, 0.03, 0.02 × 2, 0.00. These 5f orbitals are found without spin–orbit coupling, which would mix them, so the real states are combinations of them.", "The electrons with a U may settle in several states, and this is the lowest that a search found in this cell."]}, "run_times": {"relaxation_and_ground_state": ["The learned potential PET-OMat, first guess at the structure, which DFT may not use (9 atoms): 7 s on 4 vCPUs (Intel Xeon).", "r²SCAN+U single point, 10 runs: from 22 s (18 atoms, 8 k-points, spin-polarised, light settings) to 2.3 min (18 atoms, 16 k-points, spin-polarised, light settings) on 4 vCPUs (Intel Xeon), summing to 8.6 min.", "r²SCAN+U single point (18 atoms, 32 k-points, spin-polarised, light settings): 23 s on 16 vCPUs (Intel Xeon).", "r²SCAN+U search for the lowest filling of the orbitals, 2 runs (spin-polarised, light settings): 19 s (18 atoms, 4 k-points) and 80 s (9 atoms, 2×2×2 k-mesh) on 4 vCPUs (Intel Xeon).", "r²SCAN+U relaxation (9 atoms, 3×3×3 k-mesh, spin-polarised, 9 steps): 2.1 min on 4 vCPUs (Intel Xeon).", "r²SCAN+U relaxation, 3 runs (spin-polarised, 2 steps): from 25 s (9 atoms, 5×5×5 k-mesh) to 53 s (9 atoms, 128 k-points) on 16 vCPUs (Intel Xeon), summing to 2.2 min.", "r²SCAN+U single point with band energies, 3 runs (18 atoms, spin-polarised): from 28 s (8 k-points, bands at 10 k-points) to 61 s (64 k-points, bands at 29 k-points) on 16 vCPUs (Intel Xeon), summing to 2.3 min.", "r²SCAN+U+SOC single point with band energies, 2 runs (18 atoms, 8 k-points): 3.9 min (bands at 10 k-points) and 14 min (with a search for the band edges over many further k-points) on 16 vCPUs (Intel Xeon).", "Together these used 6.9 vCPU-hours."]}}